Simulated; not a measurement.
{"film": "Mo", "face": "Mo(111)", "precursor": "MoCl4", "co_reactants": ["Si2H6"], "about": "A calculated cycle of thermal atomic layer deposition (ALD), in growth on one face of the film itself, so it says nothing of nucleation on another material. Its values are calculated, and use a measurement only where they say so. The precursor and the process may never have been tried, and volatility wasn't calculated. * marks an adsorbed species, (g) a gas and (s) a solid. Formulas show which atoms are joined, and no multiple bonds.", "caveat": "In rev-vdW-DF2's tests of this slab with Cl, CO and an adatom, a finer k-mesh than the energies' moved an energy of adsorption by up to 0.03 eV (1.5%), a wider cell (where the site was the same) by 0.010 eV (0.6%), and more held layers by 0.06 eV (3.7%), where the percentages are of those energies' mean size.", "series": ["Thermal ALD on Mo(111) with Si2H6, in which the metal's precursor changes", "Thermal ALD on Mo(111) from MoCl4, in which the co-reactant changes", "Thermal ALD from MoCl4 and Si2H6, in which the film or its face changes"], "conditions": "MoCl4 at 10 Pa for 2 s, then Si2H6 at 100 Pa for 10 s, each followed by 5 s in vacuum. Single MoCl4 units are in equilibrium with larger molecules, which are taken to land as such units with no barrier.", "method": {"slab": "The slab was cut from the crystal at rev-vdW-DF2's lattice (a = 3.149 Å), and is 9.7 Å thick, with its lowest 50% of atoms held. In rev-vdW-DF2 its surface energy is 8% above that of the lowest face that was tried, (110).", "dft": "Plane-wave PAW DFT in our DFT code. Each adsorbed fragment and each step was calculated alone on a slab about 11 to 14 Å wide. Learned potentials proposed poses and paths, and rev-vdW-DF2 gave the structures and the adsorbates' harmonic vibrations. r²SCAN+rVV10, optB88-vdW and RPBE are single points on those. optB88-vdW is close kin to rev-vdW-DF2, so their agreement shows little. RPBE has no dispersion, and can leave a molecule unbound on those structures, which acts as a false barrier to its landing, so its kinetics means little for bulky precursors.", "network": "The steps were listed by rule: the loss of each ligand, the scissions of small fragments, chosen transfers of H and of ligands, and the ways to volatile products. A step outside that list may be faster. A metal complex or silane that any of our cycles doses is taken only in the pose in which it lands, even where a step makes it on the face. Some have a form that is lower by 0.2 to about 2 eV, so such a step can be far too slow.", "rates": "Harmonic transition-state theory, on the adsorbates' own modes less a saddle's lowest, with those under 50 cm⁻¹ raised to that, and ideal gases with their full entropy. There's no tunnelling, and equivalent paths count once. Diffusion and a molecule's landing in its adsorbed state are assumed to have no barrier. An atom joins or leaves a solid, with no barrier, as a bare adatom. On a flat face a lone one usually lies well above the solid, so the last ligand may leave more easily at a real step or island. A metal atom can also do so with one of the face's O, as at a kink, and in a further run with one halogen. Either can give etching, which may or may not be real. Where DFT's layers of a compound film's own elements, or of Al or Zn, gather into islands, atoms also pass straight between those and the solids, which can speed etching as well as growth, though a step's values are a lone adatom's. Other atoms first have to leave theirs.", "simulation": "Our own mean-field rate equations, with 15 sites a nm² and nothing fitted to measurements, ran from the clean face for up to 100 cycles. Residues can go on building up for thousands, so even a growth that isn't marked as still changing may later fall, or stop. By-products never return, one with a metal, Si or B but no C or H leaves no faster than its vapour pressure in that functional allows (where it isn't also a reactant, and the calculated solids and 100 Pa of O2 can make it up; RPBE's is often many powers of ten above the others', and can give false etching), and the face keeps its structure. In a cycle, residues stay on top and block the face, and a solid that their chemical potentials favour is only noted. The precursor was also run by itself, on the steps that all its cycles on this face share, and once more with its metal's carbides, nitrides, oxides and phosphides free to grow and one atomic layer of the film within reach. Any carbon of its own can also become graphite, with no barrier, in a third such run, and in no other. In those three its own O, and its N except on a nitride, are crowded as its other fragments are. No other solid has a surface of its own, so the model can miss the growth of an oxide that ends a real window. The cycles ended sooner only where they repeated exactly, or were very slow to integrate. Any others are marked as still changing if their deposit varied by over 5% plus 0.005 atoms a nm² in the last 30, unless they swing. A swing's mean can depend on the time steps. Si or B that nothing takes up stays adsorbed, so its dose limits itself by assumption. Bare foreign adatoms that are under 1e-20 a site name no solid, unless the face also holds islands of them, or bare carbon chains.", "crowding": "A fragment's binding weakens as in DFT's layers of it, or of one with the same two or more atoms other than H, and steeply beyond the densest, which a small cell can make too sharp for a large ligand. Any other, and NH3, is raised by the layer's spreading pressure times its van der Waals footprint, and if it's volatile by at most its binding. Any attraction in DFT's layers is left out, unless single atoms gather into islands. A gas with a calculated vapour pressure counts as volatile above 1e-4 Pa, a sharp switch that can itself start or stop the growth. Only this cycle's own layers lend their curves, so another cycle on this face may crowd the same fragment differently. A molecule that may lie on top of the layer takes almost no room, so one that evaporates slowly can pile up past a layer. A metal complex's saddle is raised as its reactants are, and any other by the mean of its two sides. There are no hydrogen bonds between unlike species, so NH3 and H2O are hindered too much. In 5678 of our rev-vdW-DF2 calculations of a fragment or a saddle in a layer of another, made after this rule was chosen, the mean rise was 0.52 eV, and 0.80 eV by this rule, whose mean error was 0.50 eV (77% of the rises' mean size). 40% of those layers were of O, CO, Cl or F, and 75% on pure metals. A full layer can jam, since a step's products need their whole size in it, which can give a false lack of growth. Growth can be very sensitive to those sizes: making one residue 7% smaller cut one cycle's a hundredfold, and giving fragments that differ only in H their own sizes, in place of one, moved some onsets by over 200 K, in several functionals alike. The model also assumes that H crowds only H, that bare metal atoms crowd only each other, that a co-reactant's own O, N, halogen, Si, B, Al or Zn species crowd only each other (but for O beside a halide or oxide precursor), and that all the rest crowd each other. In DFT's layers those groups do crowd each other. The assumption stands in for a real layer's defects and for reactions on top of it, so the groups' amounts can add up to more than a real face holds. One further run has a single group."}, "checks_against_measurements": ["This model missed our pass mark against published processes (70% of each outcome right, and temperatures within 50 K, better than guessing their median and 75% in order). So did an earlier version, whose cases guided its changes. It ran at its own doses, on flat faces, and is fitted to no case, but wasn't built blind to any. Growth counted, self-limited or not, at any temperature that the paper tried, unless one foreign solid stayed favoured. The figures are rev-vdW-DF2's. Its new cases are too few for a pass. Of 6 processes that grew the metal, it grew it in 3, but all of those are just old cases with one more dose. In 6 that grew an oxide or a nitride, it grew no metal, but nothing else either. For 7 precursors, its temperatures of decomposition were a mean 219 K from the published ones (42% of the absolute temperature; +162 K with its sign), or 120 K (23%; +40 K) if their carbon can become graphite, against 85 K for guessing their median. Many of the published ones are only upper bounds, and one is disputed. On the old cases, which are no test of the changes, it grew the metal in 19 of the 24 that did (RPBE in 4, and rev-vdW-DF2 in 2 if every adsorbate crowds every other), and wrongly in 3 of the 11 that didn't. It was off by 78 K (16%; +58 K) in 18 lowest reported temperatures of growth, against 47 K for guessing, and by 267 K (50%; +255 K) in 8 of decomposition, or 126 K (24%; +37 K) with graphite, against 86 K. Temperatures outside 50 to 650 °C count as those ends, and without graphite 9 of the 15 precursors didn't decompose below 650 °C. Most of the processes that grew the metal burn the ligands of Ru, Rh or Ir, and none confirms the model's growth from a chloride, or of a silicide or an aluminide.", "The model also missed our pass mark on published processes for Co, Cu, Ni, Pt, W and four nitrides, with no silicide or aluminide among them. They were listed beforehand, but the model was then changed after runs on closely related cycles, and a few weren't calculated. In rev-vdW-DF2 it grew the metal in 13 of 15 that did (7 if every adsorbate crowds every other, and 4 in RPBE), though two of those were only a Cu precursor's own decomposition. The count stayed at 13 until more of nitrogen's steps were added, which made it 14, but that came after these results had been seen, so the gain is no test. It grew the metal in just 2 of 12 more that had been set aside as poorer tests. It grew a conducting nitride in 2 of 10 that did, and only from 450 °C. Of 28 that gave an oxide, another nitride or nothing, it wrongly grew the conductor in 11 (4 with that crowding), and nothing in 14. With O₂ or O₃ as the only co-reactant, all 12 processes of Co, Cu, Ni and W really gave oxides, but it gave the metal in 7. It was off by a mean 122 K (23% of the absolute temperature; +89 K with its sign) in 11 lowest reported temperatures of growth, most of all on the nitrides, against 79 K for guessing their median. In 11 temperatures of decomposition, many only bounds and none on Cu or Ni, it was off by 264 K (51%; +264 K), or 135 K (26%; +84 K) with graphite, against 66 K. Those figures count as 650 °C the 2 that didn't grow below that, and the 7 that didn't decompose (1 with graphite).", "Against the tabulated enthalpies of 26 whole reactions of 12 precursors (halides, carbonyls and RuO₄), for each molecule of precursor, the mean absolute error was 1.57 eV (47% of the mean size) in rev-vdW-DF2, 1.59 (47%) in r²SCAN+rVV10, 1.94 (57%) in optB88-vdW and 1.76 (52%) in RPBE. Every one was too far uphill in every method, so the methods' spread doesn't show this error. VASP repeated three of them in all but RPBE, and was a further 0.05 to 0.36 eV uphill (2% to 13% of the error). In rev-vdW-DF2, 93 differences between them of over 0.3 eV (5.1 on average) were 15% off, and 95% had the right sign. So rev-vdW-DF2 missed our pass mark (0.5 eV and 15%). For 3 that burn two precursors' ligands, the mean absolute error was 5.53 eV (8.9% of the mean size) in rev-vdW-DF2, 4.46 (7.1%) in r²SCAN+rVV10, 5.67 (9.1%) in optB88-vdW and 4.88 (7.8%) in RPBE. So rev-vdW-DF2 missed our pass mark (the same).", "Against 15 barriers of small molecules on Ru, Rh, Ir and NiAl, derived from measurements (three are those of functionals that match molecular beams, one of them RPBE), the mean absolute error was 0.41 eV (46% of the mean size) in rev-vdW-DF2, 0.50 (55%) in r²SCAN+rVV10, 0.35 (39%) in optB88-vdW and 0.16 (18%) in RPBE. On average rev-vdW-DF2 put the 7 from the gas 0.56 eV (77%) too low, the 5 splittings on the surface 0.29 eV (31%) too low and the 3 recombinations 0.28 eV (22%) too high. In rev-vdW-DF2, 29 differences between them of over 0.2 eV (0.87 on average) were 58% off, and 86% had the right sign. So rev-vdW-DF2 missed our pass mark (0.2 eV and 25%, with differences under 50% off and 85% right in sign). RPBE met it. Trends between faces are barely tested. No measured case had a halogen, a precursor or a large ligand, or was on Mo or a silicide.", "Against 9 binding energies of H, O and small molecules on Ru, Rh and Ir, derived from measurements, the mean absolute error was 0.33 eV (29% of the mean size) in rev-vdW-DF2, 0.49 (43%) in r²SCAN+rVV10, 0.33 (29%) in optB88-vdW and 0.29 (25%) in RPBE. In rev-vdW-DF2, all of them were too strong. RPBE's error is mostly that of NH₃ and two alkanes, which it binds too weakly or not at all. In rev-vdW-DF2, 7 differences between them of over 0.2 eV (0.61 on average) were 25% off, and 100% had the right sign. So rev-vdW-DF2 missed our pass mark (0.2 eV and 25%, with differences under 50% off and 85% right in sign). Trends between faces are barely tested. No measured case had a halogen, a precursor or a large ligand, or was on Mo or a compound."], "this_network": {"fragments": 28, "steps": {"with a saddle": 21, "with no saddle on their lowest proposed path": 5, "with an estimated top": 5, "dropped, since a fragment of theirs falls apart by itself": 7}, "layers": 6}, "how_steps_are_given": "Each functional's list is the reaction energy and the barrier (electronic, in eV), and log10 of the rate constant per second at 200, 300 and 400 °C. All are for the bare face, and count from reactants that lie apart, so crowding changes them. A rate is the constant times each reactant's coverage, and a landing's is for one site at its dose's pressure. The bonds and the prefactor are rev-vdW-DF2's, and the prefactor goes with the electronic barrier at 300 °C. The lists of fastest steps rank only scissions, chosen transfers and desorption, and not additions or most other reverse steps, which may be faster.", "cycle": {"simulation": "rev-vdW-DF2's at 400 °C", "outcome": "self-limited growth", "its last cycle's balance for each Mo atom, to two figures, without traces but with side reactions, which an endless supply of gas can make huge": "1.1 MoCl4(g) + 0.78 Si2H6(g) → Mo(s) + 0.058 MoCl3(g) + 0.36 SiCl4(g) + 1.2 SiCl2(g) + 2.2 H2(g) + 0.22 HCl(g)", "doubt": "For its gases to leave at 400 °C, the model's crowding has to weaken their binding: SiCl4's by at least 5.2 eV. On a real face they may stay, or react in another way.", "route": "One closed route along that cycle's net flows, for one unit of Mo. Others run beside it, so its net reaction needn't be the balance.", "net": {"reaction": "MoCl4(g) + Si2H6(g) → Mo(s) + 2 SiCl2(g) + 3 H2(g)", "electronic energy, and free energy at 200, 300 and 400 °C with each gas at 1 bar, in eV": {"rev-vdW-DF2": [-0.04, -1.93, -2.28, -2.63], "r²SCAN+rVV10": [0.88, -1.01, -1.36, -1.71], "optB88-vdW": [0.17, -1.72, -2.07, -2.43], "RPBE": [0.41, -1.48, -1.83, -2.18]}, "agreement": "The functionals agree on the sign at 300 °C, where they differ by up to 0.92 eV, or 49% of its mean size.", "by_other_methods": {"about": "Enthalpy at 298 K, partly from measurement. The gases and the solid's free atoms are in each method, in Gaussians, with rev-vdW-DF2's vibrations. The atoms condense by their elements' measured enthalpies of sublimation (CRC Handbook, 2000), and a compound forms from its elements in rev-vdW-DF2. It has no spin–orbit coupling, whose lowering of a heavy atom would put deposition further downhill. No rate or simulation uses it. Against the tabulated enthalpies of 12 reductions of gaseous halides and oxides by H₂, the mean absolute error was 0.46 eV (20% of the mean size) in ωB97M-V, 0.55 (23%) in ωB97M(2) and 0.35 (15%) in CCSD(T). So ωB97M-V missed our pass mark (0.5 eV and 15%). On the 26 reactions by which the slabs' methods were checked, the mean absolute error was 0.72 eV (21% of the mean size) in ωB97M-V, 0.85 (25%) in ωB97M(2) and 0.32 (9.4%) in CCSD(T). On the 3 that burn ligands, the mean absolute error was 1.68 eV (2.7% of the mean size) in ωB97M-V, 1.68 (2.7%) in ωB97M(2) and 0.32 (2.1%) in CCSD(T) (on the 1 that gave a value). No scored case had Rh or Ir.", "enthalpy_at_25_°C_eV": {"CCSD(T)": -0.84, "ωB97M-V": -1.07, "ωB97M(2)": -0.62}}}, "doses": [{"dose": "MoCl4", "sum": "MoCl4(g) + 2 Si* → Mo(s) + 2 SiCl2(g)", "steps": [{"step": "MoCl4(g) → MoCl4*", "rev-vdW-DF2": [-5.66, 0.0, 3.7, 3.7, 3.6], "r²SCAN+rVV10": [-5.83, 0.0, 3.7, 3.7, 3.6], "optB88-vdW": [-5.66, 0.0, 3.7, 3.7, 3.6], "RPBE": [-3.8, 0.0, 3.7, 3.7, 3.6]}, {"step": "MoCl4* → MoCl3* + Cl*", "note": "In DFT further bonds parted beyond its top.", "rev-vdW-DF2": [-2.11, 0.07, 11.5, 11.7, 11.7], "r²SCAN+rVV10": [-2.27, 0.06, 11.6, 11.7, 11.8], "optB88-vdW": [-2.0, 0.1, 11.2, 11.4, 11.5], "RPBE": [-2.28, 0.11, 11.1, 11.3, 11.4], "bonds_at_the_saddle": "Mo–Cl 2.63 Å", "log10_prefactor": 12.3}, {"step": "MoCl3* → MoCl2* + Cl*", "rev-vdW-DF2": [-0.18, 0.25, 10.2, 10.7, 11.0], "r²SCAN+rVV10": [-0.24, 0.28, 9.9, 10.4, 10.7], "optB88-vdW": [-0.18, 0.21, 10.5, 10.9, 11.2], "RPBE": [-0.14, 0.18, 10.9, 11.3, 11.5], "bonds_at_the_saddle": "Mo–Cl 3.53 Å", "log10_prefactor": 12.8}, {"step": "MoCl2* → MoCl* + Cl*", "rev-vdW-DF2": [-0.03, 0.23, 10.2, 10.7, 11.0], "r²SCAN+rVV10": [-0.07, 0.24, 10.1, 10.6, 10.9], "optB88-vdW": [-0.03, 0.24, 10.2, 10.6, 10.9], "RPBE": [0.03, 0.34, 9.1, 9.7, 10.2], "bonds_at_the_saddle": "Mo–Cl 3.09 Å", "log10_prefactor": 12.7}, {"step": "MoCl* → Mo* + Cl*", "rev-vdW-DF2": [0.15, 0.39, 8.5, 9.2, 9.7], "r²SCAN+rVV10": [0.15, 0.41, 8.2, 9.0, 9.5], "optB88-vdW": [0.14, 0.39, 8.5, 9.2, 9.7], "RPBE": [0.24, 0.52, 7.1, 8.1, 8.7], "bonds_at_the_saddle": "Mo–Cl 3.20 Å", "log10_prefactor": 12.6}, {"step": "Cl* + Si* → SiCl*", "times": "2", "note": "Its lowest proposed path had no saddle. Any further barrier is the height of a pose on that path over the lowest one.", "rev-vdW-DF2": [1.3, 1.3, -0.5, 2.0, 3.8], "r²SCAN+rVV10": [1.49, 1.49, -2.4, 0.4, 2.4], "optB88-vdW": [1.3, 1.3, -0.5, 2.1, 3.8], "RPBE": [1.08, 1.08, 1.9, 4.0, 5.5], "log10_prefactor": 13.5}, {"step": "SiCl* + Cl* → SiCl2*", "times": "2", "note": "In DFT further bonds parted beyond its top.", "rev-vdW-DF2": [1.22, 1.29, -1.7, 0.7, 2.4], "r²SCAN+rVV10": [1.48, 1.59, -4.9, -1.9, 0.2], "optB88-vdW": [1.12, 1.19, -0.6, 1.6, 3.2], "RPBE": [1.3, 1.38, -2.7, -0.1, 1.7], "bonds_at_the_saddle": "Cl–Si 2.75 Å", "log10_prefactor": 12.1}, {"step": "SiCl2* → SiCl2(g)", "times": "2", "rev-vdW-DF2": [3.43, 3.43, -18.8, -12.6, -8.3], "r²SCAN+rVV10": [3.86, 3.86, -23.4, -16.4, -11.6], "optB88-vdW": [3.4, 3.4, -18.6, -12.4, -8.2], "RPBE": [2.62, 2.62, -10.2, -5.5, -2.3], "log10_prefactor": 17.5}, {"step": "Mo* → Mo(s)", "reaction_energy_eV": {"rev-vdW-DF2": -0.21, "r²SCAN+rVV10": -0.24, "optB88-vdW": -0.19, "RPBE": -0.17}}]}, {"dose": "Si2H6", "sum": "Si2H6(g) → 3 H2(g) + 2 Si*", "steps": [{"step": "Si2H6(g) → Si2H6*", "rev-vdW-DF2": [-2.02, 0.0, 5.0, 5.0, 4.9], "r²SCAN+rVV10": [-2.3, 0.0, 5.0, 5.0, 4.9], "optB88-vdW": [-1.88, 0.0, 5.0, 5.0, 4.9], "RPBE": [-1.05, 0.0, 5.0, 5.0, 4.9]}, {"step": "Si2H6* → SiH2SiH2* + 2 H*, with no saddle by assumption", "note": "Many starts of Si2H6* fell apart as they relaxed on the learned potential PET-MAD, so the simulation lets it split and rejoin with no saddle, beside any path that has one. DFT didn't test that.", "reaction_energy_eV": {"rev-vdW-DF2": -2.38, "r²SCAN+rVV10": -2.67, "optB88-vdW": -2.3, "RPBE": -2.38}}, {"step": "SiH2SiH2* → 2 SiH2*", "rev-vdW-DF2": [-1.34, 0.66, 6.9, 8.0, 8.8], "r²SCAN+rVV10": [-1.62, 0.75, 5.9, 7.2, 8.1], "optB88-vdW": [-1.13, 0.64, 7.1, 8.2, 9.0], "RPBE": [-1.25, 0.7, 6.5, 7.7, 8.6], "bonds_at_the_saddle": "Si–Si 3.24 Å", "log10_prefactor": 13.8}, {"step": "SiH2* → SiH* + H*", "times": "2", "rev-vdW-DF2": [-0.32, 0.11, 12.2, 12.4, 12.5], "r²SCAN+rVV10": [-0.37, 0.09, 12.3, 12.5, 12.6], "optB88-vdW": [-0.32, 0.12, 12.0, 12.2, 12.4], "RPBE": [-0.33, 0.11, 12.1, 12.3, 12.5], "bonds_at_the_saddle": "Si–H 1.82 Å", "log10_prefactor": 13.3}, {"step": "SiH* → Si* + H*", "times": "2", "rev-vdW-DF2": [-0.44, 0.15, 11.8, 12.1, 12.2], "r²SCAN+rVV10": [-0.5, 0.15, 11.8, 12.1, 12.2], "optB88-vdW": [-0.44, 0.16, 11.7, 12.0, 12.2], "RPBE": [-0.44, 0.16, 11.7, 12.0, 12.2], "bonds_at_the_saddle": "Si–H 1.81 Å", "log10_prefactor": 13.4}, {"step": "2 H* → H2*", "times": "3", "rev-vdW-DF2": [0.9, 1.0, 2.9, 4.7, 6.0], "r²SCAN+rVV10": [1.05, 1.12, 1.6, 3.7, 5.1], "optB88-vdW": [0.91, 1.03, 2.6, 4.5, 5.8], "RPBE": [0.9, 1.0, 2.9, 4.7, 6.0], "bonds_at_the_saddle": "H–H 1.21 Å", "log10_prefactor": 13.5}, {"step": "H2* → H2(g)", "times": "3", "rev-vdW-DF2": [0.22, 0.22, 12.4, 12.7, 12.9], "r²SCAN+rVV10": [0.3, 0.3, 11.6, 12.0, 12.3], "optB88-vdW": [0.19, 0.19, 12.8, 13.0, 13.1], "RPBE": [0.03, 0.03, 13.0, 13.1, 13.1], "log10_prefactor": 14.7}]}]}, "competing_reactions": {"fastest_steps_of_each_reactant_and_ligand": {"MoCl4*": [{"step": "MoCl4* → MoCl2* + 2 Cl*, with no saddle by assumption", "note": "Many starts of MoCl4* fell apart as they relaxed on the learned potential PET-MAD, so the simulation lets it split and rejoin with no saddle, beside any path that has one. DFT didn't test that.", "reaction_energy_eV": {"rev-vdW-DF2": -2.3, "r²SCAN+rVV10": -2.51, "optB88-vdW": -2.18, "RPBE": -2.43}}, {"step": "MoCl4* → MoCl3* + Cl*", "values": "as above"}, {"step": "MoCl4* → MoCl4(g)", "rev-vdW-DF2": [5.66, 5.66, -41.3, -31.0, -23.8], "r²SCAN+rVV10": [5.83, 5.83, -43.1, -32.5, -25.1], "optB88-vdW": [5.66, 5.66, -41.3, -31.0, -23.8], "RPBE": [3.8, 3.8, -21.5, -14.7, -9.9], "log10_prefactor": 18.7}], "Si2H6*": [{"step": "Si2H6* → SiH2SiH2* + 2 H*, with no saddle by assumption", "values": "as above"}, {"step": "Si2H6* → SiH3SiH2* + H*", "rev-vdW-DF2": [-1.57, 0.04, 12.7, 12.8, 12.8], "r²SCAN+rVV10": [-1.79, 0.06, 12.5, 12.6, 12.7], "optB88-vdW": [-1.45, 0.04, 12.8, 12.8, 12.9], "RPBE": [-1.62, 0.06, 12.5, 12.6, 12.7], "bonds_at_the_saddle": "Si–H 2.26 Å", "log10_prefactor": 13.2}, {"step": "Si2H6* → 2 SiH3*", "rev-vdW-DF2": [-3.29, 0.02, 12.5, 12.5, 12.5], "r²SCAN+rVV10": [-3.78, 0.0, 12.8, 12.7, 12.7], "optB88-vdW": [-2.99, 0.07, 12.0, 12.1, 12.2], "RPBE": [-3.19, 0.04, 12.3, 12.3, 12.4], "bonds_at_the_saddle": "Si–Si 2.40 Å", "log10_prefactor": 12.7}, {"step": "Si2H6* → Si2H6(g)", "rev-vdW-DF2": [2.02, 2.02, -4.8, -1.0, 1.7], "r²SCAN+rVV10": [2.3, 2.3, -7.7, -3.4, -0.4], "optB88-vdW": [1.88, 1.88, -3.2, 0.3, 2.7], "RPBE": [1.05, 1.05, 5.6, 7.6, 8.9], "log10_prefactor": 16.8}]}, "the_precursor_alone": {"about": "One dose and purge of the precursor on the clean face at 400 °C, in rev-vdW-DF2's simulation.", "gases_given_off_less_taken_up_per_nm2": {"MoCl4(g)": -2.5}, "left_on_each_nm2": {"MoCl3*": 3.1, "Mo*": 0.97, "Cl*": 0.58}, "one_of_its_routes": "1/3 Mo(s) + MoCl4(g) → 4/3 MoCl3*", "steps": [{"step": "MoCl4(g) → MoCl4*", "values": "as above"}, {"step": "MoCl4* → MoCl2* + 2 Cl*, with no saddle by assumption", "values": "as above"}, {"step": "MoCl2* + Cl* → MoCl3*", "times": "4/3", "rev-vdW-DF2": [0.18, 0.43, 7.7, 8.5, 9.1], "r²SCAN+rVV10": [0.24, 0.51, 6.8, 7.8, 8.4], "optB88-vdW": [0.18, 0.4, 8.1, 8.8, 9.3], "RPBE": [0.14, 0.32, 8.9, 9.5, 9.9], "bonds_at_the_saddle": "Mo–Cl 3.53 Å", "log10_prefactor": 12.3}, {"step": "Mo(s) → Mo*", "times": "1/3", "reaction_energy_eV": {"rev-vdW-DF2": 0.21, "r²SCAN+rVV10": 0.24, "optB88-vdW": 0.19, "RPBE": 0.17}}, {"step": "Mo* + Cl* → MoCl*", "times": "1/3", "rev-vdW-DF2": [-0.15, 0.24, 9.7, 10.1, 10.4], "r²SCAN+rVV10": [-0.15, 0.26, 9.4, 9.9, 10.3], "optB88-vdW": [-0.14, 0.25, 9.5, 10.0, 10.3], "RPBE": [-0.24, 0.27, 9.3, 9.8, 10.2], "bonds_at_the_saddle": "Mo–Cl 3.20 Å", "log10_prefactor": 12.2}, {"step": "MoCl* + Cl* → MoCl2*", "times": "1/3", "rev-vdW-DF2": [0.03, 0.26, 9.4, 9.9, 10.3], "r²SCAN+rVV10": [0.07, 0.3, 9.0, 9.5, 9.9], "optB88-vdW": [0.03, 0.27, 9.3, 9.8, 10.2], "RPBE": [-0.03, 0.3, 9.0, 9.5, 9.9], "bonds_at_the_saddle": "Mo–Cl 3.09 Å", "log10_prefactor": 12.2}]}, "by_thermodynamics": {"about": "Each reactant's most favourable overall reaction by itself or with the film, whatever its rate, among the calculated solids and this network's gases, by rev-vdW-DF2's free energy at 300 °C.", "MoCl4": {"reaction": "Mo(s) + MoCl4(g) → 2 MoCl2(s)", "electronic energy, and free energy at 200, 300 and 400 °C with each gas at 1 bar, in eV": {"rev-vdW-DF2": [-2.56, -1.34, -1.11, -0.87], "r²SCAN+rVV10": [-2.52, -1.3, -1.07, -0.83], "optB88-vdW": [-2.7, -1.48, -1.25, -1.01], "RPBE": [-1.09, 0.12, 0.36, 0.59]}, "agreement": "The functionals disagree on the sign at 300 °C, where they differ by up to 1.61 eV, or 170% of its mean size."}, "Si2H6": {"reaction": "6 Mo(s) + Si2H6(g) → 2 Mo3Si(s) + 3 H2(g)", "electronic energy, and free energy at 200, 300 and 400 °C with each gas at 1 bar, in eV": {"rev-vdW-DF2": [-2.99, -3.95, -4.12, -4.3], "r²SCAN+rVV10": [-3.22, -4.17, -4.35, -4.53], "optB88-vdW": [-2.51, -3.47, -3.64, -3.82], "RPBE": [-2.61, -3.56, -3.74, -3.92]}, "agreement": "The functionals agree on the sign at 300 °C, where they differ by up to 0.71 eV, or 18% of its mean size."}}, "decomposition_in_the_gas": {"method": "Single points in Gaussian bases in our DFT code, on PBE0-D3(BJ) structures, for the single steps that a search with the learned potential OrbMol-v2 found likeliest. Saddles have transition-state theory's rates, and bonds that break without one a ceiling, from rejoining at every collision. The rates are for 10 Pa of the vapour in 100 Pa of N2, and are forward ones alone, so less is lost where the products rejoin. Surfaces, chains and routes of several steps aren't counted, and can be far faster. Against 5 measured rates of silanes' and aluminium alkyls' eliminations at high pressure, the rates were off by a mean factor of 18.1 in ωB97M-V, 19.8 in PBE0-D3(BJ) and 86.0 in r²SCAN-D4. As free-energy barriers, in ωB97M-V, 8 differences between them of over 0.2 eV (0.68 on average) were 29% off, and 100% had the right sign. So ωB97M-V missed our pass mark (tenfold, with differences under 50% off and 85% right in sign). No transition metal's rate was checked, nor the slowing at low pressure. These rates aren't in the simulation.", "MoCl4": {"fastest_at_400_°C": "MoCl4 → MoCl3 + Cl", "log10 of a ceiling on the calculated channels' forward rate per second at 200, 300 and 400 °C": {"ωB97M-V": [-19.1, -13.3, -9.4], "PBE0-D3(BJ)": [-20.2, -14.2, -10.2], "r²SCAN-D4": [-22.6, -16.1, -11.7], "ωB97M(2)": [-20.0, -14.1, -10.0], "CCSD(T)": [-18.8, -13.1, -9.2]}}, "Si2H6": {"fastest_at_400_°C": "Si2H6 → SiH4 + SiH2", "doubts": ["Some of these results are doubtful; see the notes after them."], "log10 of the calculated channels' forward rate per second at 200, 300 and 400 °C": {"ωB97M-V": [-7.6, -3.8, -1.2], "PBE0-D3(BJ)": [-9.8, -5.4, -2.5], "r²SCAN-D4": [-9.9, -5.5, -2.6], "ωB97M(2)": [-8.0, -4.1, -1.5], "CCSD(T)": [-8.0, -4.1, -1.5]}, "notes_on_the_results": {"doubts": ["This molecule is one of the check's. At 327 °C and high pressure, ωB97M-V's rate for single molecules is 25 times too fast."]}}}}, "simulated_growth": {"about": "Simulated every 25 °C. Growth is the metal's atoms a nm² in the last cycle, and counts from 0.15. It's unlimited, as in chemical vapour deposition, if it's over 30 or if a dose of the precursor by itself still deposits over a quarter as much after 200 to 1,900 s of it, on the shared steps, which lack any traps or routes that this cycle's add. That deposit may then still be changing, by tenfold or more. What one reactant deposits otherwise is named at about that share, and etching is a net loss of the metal. Such rates assume an endless supply of gas. Self-limited growth needn't be saturated, since the cycle may clear the residues that stop a reactant by itself. A window is where growth is self-limited, the metal's share of the deposit is within 9 at.% of the film's, the precursor doesn't go on depositing with its residues, and no foreign solid is named. One is named only if it's favoured at the end of every dose (in unlimited growth, of the precursor's), among the elements and the incomplete set of compounds, nearly all binary, that were calculated. The face also has to hold over one atom a nm² of each of its foreign elements, even if only in whole ligands, so a solid may be favoured within a window too. Of several, the one that gains most for each of its atoms is named, though another may be more stable. Where the cycles swing, and no solid passes that test in all of them, one that passes it in over half of them is named. All four functionals put every checked deposition from a halide, a carbonyl or RuO4 too far uphill, by about half of its enthalpy's mean size, so a lack of growth, or etching, may be false even where they agree.", "doubt": "MoCl3 leaves as fast as its vapour pressure in the model allows at 350 to 425 °C in r²SCAN+rVV10; 375 °C in optB88-vdW. That rate is an upper bound, and the pressure can be several powers of ten off, so any etching, onset or end of growth there is unsure. At 200 °C in rev-vdW-DF2; 225 °C in r²SCAN+rVV10; 200 °C in optB88-vdW the cycles don't settle, but swing, and their mean is given. Such swings need the model's uniform layer, and may not be real.", "rev-vdW-DF2": {"outcomes": {"50 to 175 °C": "no growth of Mo, with solid MoSi2 favoured", "200 to 300 °C": "self-limited growth, with solid MoSi2 favoured", "325 °C": "self-limited growth, with solid Mo5Si3 favoured", "350 °C": "self-limited growth, with solid Mo3Si favoured", "375 to 650 °C": "self-limited growth"}, "°C": [100, 150, 200, 250, 300, 350, 400], "Mo in a cycle": [0, 0, 0.17, 1.1, 2.6, 8.5, 9.1], "Mo from the precursor alone": [0, 0, 0, -0.037, 0, 0, 0], "where_the_layer_swings_from_cycle_to_cycle_so_that_the_last_ones'_mean_is_given": "200 °C", "at_175_°C_where_the_cycles_give_no_growth": {"left_on_each_nm2": {"Si*": 17, "MoCl3*": 3.1, "Mo*": 0.17, "SiCl*": 0.11}, "most_limiting_step": "None was confirmed. Making Cl* + H* → HCl(g) ten times faster both ways raises the growth a few cycles later from 0.0025 to 0.0053, the most of 8 tried that pile up no residue, but that gain fades. Over the last 20 of 200 more cycles the mean growth is 0.0013 with that haste, and 0.0013 without. No other step was followed so long."}}, "r²SCAN+rVV10": {"outcomes": {"50 to 200 °C": "no growth of Mo, with solid MoSi2 favoured", "225 to 425 °C": "self-limited growth, with solid MoSi2 favoured", "450 °C": "self-limited growth, with solid Mo3Si favoured", "475 to 625 °C": "self-limited growth", "650 °C": "etching"}, "°C": [100, 150, 200, 250, 300, 350, 400], "Mo in a cycle": [0, 0, 0, 0.95, 1.6, 2.8, 3.5], "Mo from the precursor alone": [0, 0, 0, -0.0061, -0.23, -0.005, -0.021], "where_the_layer_swings_from_cycle_to_cycle_so_that_the_last_ones'_mean_is_given": "225 °C", "at_200_°C_where_the_cycles_give_no_growth": {"left_on_each_nm2": {"Si*": 17, "MoCl3*": 3.1, "SiCl*": 0.2, "Mo*": 0.1}, "most_limiting_step": "None was confirmed. Making Cl* + H* → HCl(g) ten times faster both ways raises the growth a few cycles later from 0.00092 to 0.0019, the most of 2 tried that pile up no residue, but that gain fades. Over the last 20 of 200 more cycles the mean growth is 0.00014 with that haste, and 0.00014 without. No other step was followed so long."}}, "optB88-vdW": {"outcomes": {"50 to 175 °C": "no growth of Mo, with solid MoSi2 favoured", "200 to 300 °C": "self-limited growth, with solid MoSi2 favoured", "325 °C": "self-limited growth, with solid Mo3Si favoured", "350 to 650 °C": "self-limited growth"}, "°C": [100, 150, 200, 250, 300, 350, 400], "Mo in a cycle": [0, 0, 0.33, 1.2, 3.8, 9.3, 11], "Mo from the precursor alone": [0, 0, 0, -0.079, -0.026, 0, -0.013], "where_the_layer_swings_from_cycle_to_cycle_so_that_the_last_ones'_mean_is_given": "200 °C", "at_175_°C_where_the_cycles_give_no_growth": {"left_on_each_nm2": {"Si*": 16, "MoCl3*": 3.1, "Mo*": 0.24, "SiCl*": 0.19}, "most_limiting_step": "MoCl2* → MoCl* + Cl*, in the dose and purge of Si2H6. Its barrier on the bare face is 0.24 eV. Made ten times faster both ways, it raises the growth a few cycles later from 0.0046 to 0.013, the most of 9 tried that pile up no residue. Over the last 20 of 200 more cycles the mean growth is 0.015 with that haste, and 0.0044 without."}}, "RPBE": {"outcomes": {"50 to 175 °C": "no growth of Mo, with solid MoSi2 favoured", "200 to 300 °C": "self-limited growth, with solid MoSi2 favoured", "325 to 475 °C": "self-limited growth", "500 to 650 °C": "etching"}, "°C": [100, 150, 200, 250, 300, 350, 400], "Mo in a cycle": [0, 0, 0.68, 1.1, 2.6, 6.8, 14], "Mo from the precursor alone": [0, -0.092, 0, 0, -0.077, -0.53, -2.3], "at_175_°C_where_the_cycles_give_no_growth": {"left_on_each_nm2": {"Si*": 16, "MoCl3*": 3.7, "Mo*": 0.44}, "most_limiting_step": "MoCl4* → MoCl2* + 2 Cl*, in the dose and purge of MoCl4. Its barrier on the bare face is 0.00 eV. Made ten times faster both ways, it raises the growth a few cycles later from 0.011 to 0.019, the most of 12 tried that pile up no residue. Over the last 20 of 200 more cycles the mean growth is 0.023 with that haste, and 0.0088 without."}}, "rev-vdW-DF2, if every adsorbate crowds every other": {"50 to 200 °C": "no growth of Mo, with solid MoCl2 favoured", "225 to 275 °C": "no growth of Mo, with solid MoSi2 favoured", "300 to 350 °C": "self-limited growth, with solid MoSi2 favoured", "375 °C": "self-limited growth", "400 °C": "self-limited growth, with solid MoSi2 favoured", "425 to 650 °C": "self-limited growth"}, "rev-vdW-DF2, if a metal atom can join or leave the film with one halogen, as at a kink": {"50 to 175 °C": "no growth of Mo, with solid MoSi2 favoured", "200 to 300 °C": "self-limited growth, with solid MoSi2 favoured", "325 °C": "self-limited growth, with solid Mo5Si3 favoured", "350 °C": "self-limited growth, with solid Mo3Si favoured", "375 to 650 °C": "self-limited growth"}}, "one_simulated_cycle": {"about": "Cycle 9 of rev-vdW-DF2's simulation at 400 °C, on each nm². Only the largest amounts are given.", "doses": [{"dose": "MoCl4", "gases_given_off_less_taken_up": {"SiCl2(g)": 11, "MoCl4(g)": -9.6, "SiCl4(g)": 2.0, "MoCl3(g)": 0.53}, "left_after_its_purge": {"Si*": 3.0, "MoCl3*": 2.9, "SiCl3*": 1.5, "Mo*": 0.97, "Cl*": 0.85, "SiCl*": 0.12}}, {"dose": "Si2H6", "gases_given_off_less_taken_up": {"H2(g)": 20, "Si2H6(g)": -7.1, "HCl(g)": 2.0, "SiCl4(g)": 1.3}, "left_after_its_purge": {"Si*": 18, "Cl*": 5.9, "Mo*": 0.97, "MoCl3*": 0.32}}]}, "simulated_window_up_to_400_°C": {"rev-vdW-DF2": "375 to 400 °C", "r²SCAN+rVV10": "none", "optB88-vdW": "350 to 400 °C", "RPBE": "325 to 400 °C", "agreement": "The functionals disagree on whether there is one.", "rev-vdW-DF2, if every adsorbate crowds every other": "375 °C", "rev-vdW-DF2, if a metal atom can join or leave the film with one halogen, as at a kink": "375 to 400 °C", "caveat": "Within rev-vdW-DF2's window, a long dose of the precursor by itself favours solid MoCl2. It might go on decomposing on that solid, which the model can't show, so a real window may end far lower.", "solids_within_a_cycle": "At 400 °C rev-vdW-DF2 favours solid MoSi2 after Si2H6, by 0.66 eV an atom. The model keeps such atoms on top, for another dose to remove, so a real film may be less pure, or that solid.", "self-limited growth, without the window's other conditions": {"rev-vdW-DF2": "200 to 400 °C", "r²SCAN+rVV10": "225 to 400 °C", "optB88-vdW": "200 to 400 °C", "RPBE": "200 to 400 °C"}}}